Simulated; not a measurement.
{"formula": "AuSn3P", "space_group": "P2_1/m", "property": "relaxed structure and formation energy", "method": {"name": "r²SCAN+rVV10", "program": "dft"}, "notes": ["The values with spin–orbit coupling rest on a further run, with no atom moved. All the others leave it out.", "The hull is built from a list of measured and predicted phases of these elements, in the same method. Most of those were relaxed by a learned potential and then loosely by DFT, which in a few left the potential's cell as it was.", "In our tests the cohesive energies of 22 transition metals missed by 0.4 eV per atom on average, and a compound carries its elements' errors in proportion.", "The states at the Fermi level are averaged over about 0.1 eV.", "A label such as Sn1 counts that element's sites, in the structure's order.", "The formation energy is relative to fcc Au, grey Sn and black P (measured enthalpies usually start from red P or else from white P, which lies higher).", "Our list of phases has no other structure of this formula, so none was compared."], "structure": {"cell": {"a": 7.587, "b": 4.012, "c": 8.828, "beta": 111.71}, "sites": [["Au", "2e", 0.0735, 0.25, 0.3151], ["Sn", "2e", 0.1716, 0.25, 0.6765], ["Sn", "2e", 0.2201, 0.25, 0.0539], ["Sn", "2e", 0.6501, 0.25, 0.5957], ["P", "2e", 0.5413, 0.25, 0.838]], "relaxed_in": "r²SCAN+rVV10", "before_relaxation": {"source": "a calculated one from the Alexandria database", "space_group": "P2_1/m", "cell": {"a": 7.655, "b": 4.057, "c": 8.946, "beta": 111.92}, "sites": [["Au", "2e", 0.0634, 0.25, 0.2962], ["Sn", "2e", 0.1695, 0.25, 0.6645], ["Sn", "2e", 0.2261, 0.25, 0.0481], ["Sn", "2e", 0.6533, 0.25, 0.6007], ["P", "2e", 0.5373, 0.25, 0.8382]]}}, "values": {"formation_energy_eV_per_atom": 0.003, "energy_above_hull_meV_per_atom": 92, "cohesive_energy_eV_per_atom": 3.55, "band_gap_eV": 0.0, "states_at_fermi_level_per_eV_per_atom": 0.29, "unenhanced_sommerfeld_coefficient_mJ_per_K2_per_mol_of_atoms": 0.67, "density_g_per_cm3": 7.77, "volume_Å3_per_atom": 24.97, "magnetic_order": "none", "formation_energy_with_spin_orbit_eV_per_atom": 0.003, "band_gap_with_spin_orbit_eV": 0.0, "states_at_fermi_level_with_spin_orbit_per_eV_per_atom": 0.29, "dimensions_of_bonding": 3, "is_polar": false, "nearest_neighbours_Å": {"Sn–P": 2.56, "Au–Sn": 2.75}, "neighbours": {"Au": "6 Sn at 2.75 to 3.00 Å", "Sn1": "1 P at 2.63 Å, 3 Au (2 at 2.75 and 1 at 3.00 Å) and 1 Sn at 3.21 Å", "Sn2": "2 P at 2.63 Å (99° apart), 1 Au at 2.91 Å and 1 Sn at 3.21 Å [1 more P at 3.61 Å]", "Sn3": "1 P at 2.56 Å, 2 Au at 2.80 Å and 2 Sn at 3.04 Å", "P": "4 Sn (1 at 2.56 and 3 at 2.63 Å)"}, "lowest_mixture_of_other_formulas": [{"formula": "AuSn2", "space_group": "Pbca", "share_of_atoms": 0.6, "formation_energy_eV_per_atom": -0.107, "structure_is_from": "the Materials Project"}, {"formula": "SnP", "space_group": "P-3", "share_of_atoms": 0.4, "formation_energy_eV_per_atom": -0.064, "structure_is_from": "our own calculations"}], "energy_above_that_mixture_meV_per_atom": 92}, "notes_on_the_results": {"notes": ["DFT reaches this structure both by itself and after a learned potential has taken the relaxation's first steps. No distortion of lower symmetry was looked for, except any that an order of spins or orbitals brings, so the crystal may be unstable against one.", "No moments survive from a start with parallel spins."], "on_the_method": {"known_error": "On compounds with a large volume per atom in our tests, it missed measured formation enthalpies by 0.06 eV per atom and volumes by 1.7% on average. Its competing phases and elements may have used any of our builds. Put on one zero, their energies agreed within 0.13 meV per atom in nine of ten, but about one magnetic run in fifty ended in another state."}}, "run_times": {"relaxation_and_ground_state": ["The learned potential PET-MAD, first guess at the structure, which DFT may not use (10 atoms): 13 s on 4 vCPUs (AMD EPYC).", "r²SCAN+rVV10 single point, 3 runs (10 atoms): from 13 s to 14 s (both of those: 36 k-points, spin-polarised) on 4 vCPUs (AMD EPYC), summing to 40 s.", "r²SCAN+rVV10 single point, 2 runs (10 atoms): 8 s (144 k-points, spin-polarised, light settings) and 15 s (360 k-points) on 16 vCPUs (AMD EPYC).", "r²SCAN+rVV10 relaxation, 3 runs (10 atoms): from 10 s (60 k-points, 5 steps) to 24 s (360 k-points, 5 steps) on 16 vCPUs (AMD EPYC), summing to 51 s.", "r²SCAN+rVV10 single point with band energies (10 atoms, 192 k-points, bands at 270 k-points): 23 s on 16 vCPUs (AMD EPYC).", "r²SCAN+rVV10 single point with density of states (10 atoms, 80 k-points, 640-point k-mesh for the density of states): 12 s on 16 vCPUs (AMD EPYC).", "r²SCAN+rVV10+SOC single point with density of states (10 atoms, 80 k-points, 640-point k-mesh for the density of states): 39 s on 16 vCPUs (AMD EPYC).", "Together these used 43 vCPU-minutes."]}}